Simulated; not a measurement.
{"material": "amorphous Ta₃₈Ni₂₆B₂₂W₁₄", "nominal_atomic_percent": {"B": 22.0, "Ni": 26.0, "Ta": 38.0, "W": 14.0}, "how_its_cells_were_made": "The learned potential PET-MAD-S 1.6 cooled 6 melts of about 100 atoms (starting temperature 4500 K) at 120 K/ps, with its pressure corrected to DFT's, to 45% of their starting temperature, and then to 300 K in a few ps. VASP, in r²SCAN at one k-point, without spin, then relaxed each glass's atoms and volume at 0 K. So fast a quench leaves more disorder than a real glass has, and the composition may really crystallise or unmix.", "cell": "Number 3 of 6. One cell's values scatter about the glass's.", "atoms_in_the_cell": {"B": 22, "Ni": 26, "Ta": 38, "W": 14}, "structure": {"method": "A learned potential's quench, relaxed in r²SCAN by VASP.", "cubic_cell_side_angstrom": 10.994, "positions_angstrom": {"B": [[2.13, 2.03, 3.98], [6.34, 6.16, 5.52], [7.2, 8.96, 6.25], [6.85, 6.5, 10.16], [9.04, 7.61, 3.26], [5.5, 3.3, 6.54], [5.9, 9.55, 0.43], [10.34, 2.41, 1.7], [2.81, 0.6, 2.98], [3.84, 10.75, 8.4], [4.2, 2.48, 0.11], [9.45, 1.79, 5.03], [9.11, 1.02, 1.91], [0.05, 7.73, 6.36], [3.1, 6.4, 5.01], [0.18, 6.86, 10.77], [2.56, 6.11, 8.83], [6.93, 2.75, 7.37], [10.47, 0.23, 5.17], [3.22, 3.44, 3.42], [8.54, 5.6, 7.71], [4.07, 6.09, 0.88]], "Ni": [[8.06, 8.89, 4.55], [5.37, 0.64, 9.72], [6.96, 4.68, 6.63], [4.55, 6.79, 2.77], [3.92, 10.28, 6.38], [9.09, 2.65, 3.28], [0.58, 5.35, 0.96], [10.48, 5.71, 7.19], [5.74, 1.16, 7.17], [4.28, 8.89, 1.74], [8.43, 7.57, 1.32], [6.25, 2.39, 0.15], [10.27, 4.32, 4.93], [1.89, 6.2, 6.89], [2.01, 8.4, 5.98], [5.83, 7.32, 0.77], [8.7, 0.24, 3.92], [0.76, 5.37, 9.55], [9.72, 3.96, 9.15], [7.39, 5.37, 0.72], [7.08, 3.74, 2.46], [4.49, 1.85, 3.49], [9.46, 9.75, 2.16], [7.89, 4.44, 4.48], [2.31, 0.88, 7.55], [4.27, 10.32, 3.67]], "Ta": [[7.01, 4.4, 9.18], [2.52, 5.48, 2.56], [8.58, 0.15, 6.54], [6.6, 7.02, 7.8], [8.73, 6.5, 5.45], [9.05, 8.28, 7.46], [2.93, 4.41, 10.57], [2.37, 7.43, 0.01], [8.63, 3.12, 0.43], [9.14, 3.31, 6.89], [10.7, 0.62, 0.22], [0.64, 7.7, 8.6], [0.6, 2.02, 5.85], [4.7, 2.85, 8.79], [9.13, 6.26, 9.91], [6.17, 9.84, 7.98], [6.9, 6.46, 3.15], [4.3, 5.28, 7.08], [0.22, 0.82, 3.1], [1.73, 3.65, 7.98], [6.78, 9.38, 2.53], [10.26, 8.88, 10.95], [5.08, 8.02, 5.29], [4.62, 0.44, 1.23], [10.58, 9.07, 4.48], [3.56, 8.13, 8.05], [2.54, 1.39, 9.99], [1.52, 10.06, 9.43], [7.86, 1.58, 9.11], [1.88, 10.07, 1.37], [10.85, 1.53, 8.55], [4.99, 4.56, 4.49], [9.39, 5.19, 2.5], [4.84, 4.01, 1.69], [2.6, 8.3, 3.53], [0.16, 7.58, 2.09], [3.69, 2.16, 5.86], [0.66, 6.4, 4.59]], "W": [[0.41, 3.21, 10.81], [0.69, 3.56, 3.07], [7.38, 8.62, 10.09], [6.88, 1.31, 2.58], [2.13, 4.27, 5.24], [1.97, 10.8, 4.88], [6.95, 2.24, 5.04], [6.18, 10.71, 5.04], [2.44, 2.29, 1.6], [4.75, 6.1, 9.7], [4.05, 9.51, 10.28], [9.38, 10.3, 9.05], [0.34, 10.09, 6.93], [7.66, 0.03, 0.41]]}}, "density": {"method": "The volume that VASP's r²SCAN gave after the learned potential's quench.", "known_error": "Against 31 measured amorphous metals it was 3% high on average, and its root-mean-square error in a change was 9%.", "g_per_cm3": 14.0}, "resistivity": {"method": "Calculated by the Kubo–Greenwood formula, in r²SCAN without spin, by our plane-wave PAW DFT code, at 500 eV on a shifted 3×3×3 mesh. The formula's delta function is broadened to a half-width of 0.1 eV at 1/e of its height. The conductivity is averaged over the axes. The structure is VASP's relaxed one, with no thermal motion, so the temperature enters only by the Fermi function. Spin–orbit coupling, localisation beyond the cell, and a real sample's impurities, voids and surfaces are left out.", "known_error": "It narrowly missed our bar on 93 measured amorphous metals with under 40% of Mn, Fe and Co. It was about 10% low on average, and the root-mean-square error of the logarithm was 26% (32% among films), against 53% for one constant. By a split made afterwards, the 71 that are based on transition metals give 21% against 28%, with 83% of clearly different pairs in the right order, where our bar is 85%. All ten that measure over 300 µΩ cm came out at 0.4 to 0.7 of that. Only one of the 93 held nitrogen, and none was a boride or phosphide of an early transition metal.", "cautions": ["Some of these results are doubtful; see the notes after them."], "at_300_k_microohm_cm": 176.0, "at_other_broadenings_microohm_cm": {"0.05 eV": 181.0, "0.2 eV": 168.0, "0.4 eV": 162.0}, "notes_on_the_results": {"cautions": ["In this cell, the program found no broadening at which the conductivity is level at 300 K.", "Among the checked alloys that were calculated at 100 to 200 µΩ cm, one constant did as well as this method (22%), so a small difference from another such alloy may not be real."]}}, "density_of_states": {"method": "Our sums over the same levels, in r²SCAN without spin, by our plane-wave PAW DFT code, each broadened by exp(−x²/s²) with s = 0.15 eV, and counting both spins.", "known_error": "It wasn't checked against measurements. A measured Sommerfeld coefficient is larger than the bare one, by the electrons' coupling to vibrations and spins.", "at_the_fermi_level_per_ev_and_atom": 0.6}, "run_times": ["r²SCAN ground state and Kubo–Greenwood sums in our DFT code (100 atoms): 180 s on 16 vCPUs (AMD EPYC)."]}